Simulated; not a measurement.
{"formula": "Sr3Cu4Ga4", "space_group": "Immm", "property": "Bader charges", "method": {"name": "r²SCAN, with Bader's analysis of the density", "program": "our DFT code", "known_error": "In our tests on over 100 crystals, our DFT code's and VASP's mean charges of an element differed by 0.01 e in the median, and by about 0.3 e at most, in perchlorates, where our DFT code's match a calculation with all the electrons."}, "notes": ["Sites are numbered by element in the order of the structure's list, and are given only where an element's atoms differ by 0.05 e or more.", "A Bader charge is not an oxidation state: in a salt it's usually smaller, and in an alloy it also counts how the atoms share the space.", "Our own script averages the atoms' charges, and gives any maximum of the density on a bond between two like atoms of a non-metal or metalloid to those atoms.", "Electrons between the atoms, as in an electride, count as an atom's unless the density has a maximum there."], "structure": {"cell": {"a": 4.36, "b": 4.382, "c": 24.812}, "sites": [["Sr", "2a", 0, 0, 0], ["Sr", "4j", 0.5, 0, 0.1509], ["Cu", "4i", 0, 0, 0.2484], ["Cu", "4j", 0.5, 0, 0.3986], ["Ga", "4i", 0, 0, 0.4475], ["Ga", "4j", 0.5, 0, 0.2964]], "relaxed_in": "r²SCAN", "starting_structure": "a calculated one from the Alexandria database"}, "values": {"mean_charges_e": {"Sr": 1.37, "Cu": -0.54, "Ga": -0.49}, "charges_of_unlike_sites_e": {"Cu1": -0.42, "Cu2": -0.66, "Ga1": -0.69, "Ga2": -0.29}, "mean_basin_volumes_Å3": {"Sr": 19.5, "Cu": 20.7, "Ga": 23.9}}, "ground_state": {"method": "r²SCAN", "program": "our DFT code", "energy_above_hull_meV_per_atom": 55, "magnetic_order": "none"}, "notes_on_the_results": {"notes": ["The remaining notes are on the crystal's structure and ground state.", "The crystal's relaxation began in space group C2/m with 11 atoms in the primitive cell, and ended within 0.03 Å of the higher symmetry of space group Immm."]}, "run_times": {"this_property": ["Our DFT code, r²SCAN single point with Bader charges (11 atoms, 400 k-points): 24 s on 16 vCPUs (AMD EPYC)."]}}